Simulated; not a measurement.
{"formula": "Y3Ga5O12", "space_group": "Ia-3d", "property": "the electronic and static permittivities, Born charges and optical vibrations at Γ", "method": {"name": "the dielectric response, starting from the crystal as relaxed in r²SCAN+D3", "program": "our DFT code", "run_in": "r²SCAN+D3", "as_run": ["Our DFT code calculated the response to a field and the vibrations at Γ by perturbation theory in r²SCAN+D3, for the relaxed crystal."], "by_quantity": ["birefringence: r²SCAN+D3, of the electrons alone, at long wavelengths; in size", "refractive index: r²SCAN+D3, of the electrons alone, at long wavelengths"], "in_general": "Perturbation theory gives the electronic permittivity and, except in most magnets, the Born charges. Where it can't take the ground state's functional, another stands in. Harmonic vibrations give the ions' part. Against measurements, r²SCAN's electronic permittivity was typically 5% off (HSE06's 2%), at worst 31% high or 66% low, and the top frequency 3%. Across 120 crystals, r²SCAN's static permittivity was typically 4% off below 20, and 21% above. Our DFT code gives the electrons' response and force constants. A repeat uses VASP. Our own scripts take slopes where runs give only forces or Berry phases, impose symmetry and sum rules, find the modes, and apply Gonze and Lee's formulas."}, "notes": ["Our DFT code calculated the response to a field and the vibrations at Γ by perturbation theory in r²SCAN+D3, for the relaxed crystal."], "structure": {"cell": {"a": 12.248}, "sites": [["Y", "24c", 0.125, 0, 0.25], ["Ga", "16a", 0, 0, 0], ["Ga", "24d", 0.375, 0, 0.25], ["O", "96h", 0.0277, 0.0555, 0.6499]], "relaxed_in": "r²SCAN+D3", "starting_structure": "a measured one from the Crystallography Open Database"}, "values": {"electronic_permittivity": 3.83, "static_permittivity": 12.3, "refractive_index": 1.957, "birefringence": 0, "lowest_optical_vibration_at_Γ_in_cm⁻¹": 107, "highest_vibration_at_Γ_without_the_longitudinal_shift_in_cm⁻¹": 757, "highest_vibration_at_Γ_with_the_longitudinal_shift_in_cm⁻¹": 757}, "notes_on_the_results": {"notes": ["Electronic permittivity ε∞, with the ions held: 3.83. Well below the gap and above the vibrations, the mean gives a refractive index of 1.957.", "Born charges in e, as means over directions: Y +3.77, Ga1 +3.33, Ga2 +2.77 (principal values +2.59, +2.59 and +3.12), O −2.19 (principal values −2.51, −2.07 and −1.99).", "Static permittivity, with the ions free and the cell held: 12.3. Of the 8.43 that the ions add to the mean, 3.39 comes from the vibration at 327 cm⁻¹ (kinetic energy 50% O, 27% Ga and 23% Y), 1.11 from that at 372 cm⁻¹ (73% O and 25% Ga) and 0.74 from that at 376 cm⁻¹ (73% O and 27% Ga). The lowest vibration that adds 0.1 or more is at 112 cm⁻¹ (75% Ga and 18% O), and adds 0.16. The polar vibrations' mean frequency, weighted by what each adds and taken over inverse squares, is 274 cm⁻¹.", "Optical vibrations at Γ, without the longitudinal shift, run from 107 to 757 cm⁻¹, and number 237. The lowest one's kinetic energy is 63% Y, 24% Ga and 13% O, and the highest one's 89% O. With the field that a long polar wave brings, the polar vibrations reach 724 cm⁻¹ at most, so the highest frequency is still the 757 of one that isn't polar."]}, "run_times": {"this_calculation": ["Our DFT code, r²SCAN+D3 DFPT Γ-point phonons, permittivity and Born charges with their ground state (80 atoms, 3×3×3 k-mesh): 69 min on 16 vCPUs (AMD EPYC)."]}}